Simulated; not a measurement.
{"material": "amorphous Ge₈Se₆₀Te₃₂", "family": "infrared chalcogenide glasses", "design": {"base": "Se", "second": "Ge", "second_percent": 8, "third": "Te", "third_percent": 32, "fourth": null, "fourth_percent": 0}, "nominal_atomic_percent": {"Ge": 8.0, "Se": 60.0, "Te": 32.0}, "method": "One cell of this glass. A learned potential (a NEP) made a melt of about 100 atoms at 1400 K. The DFT code then cooled it on r²SCAN+rVV10's own forces, from 1200 to 300 K at 14 K/ps under 0.3 GPa, at Γ, with large-core PAW datasets, a cutoff of 300 eV, a smearing of 0.15 eV, steps of 10 fs and a loose convergence of the electrons. It then relaxed the atoms and the volume at 0 K, with its usual datasets. One cell's values scatter about the glass's. The load was chosen to bring six trial glasses near their measured densities when a learned potential cooled them. So fast a quench leaves more disorder than a real glass has, and the composition may really crystallise or unmix. The DFT code calculated the cells in r²SCAN+rVV10 at Γ, without spin. A cell counts as relaxed if no force is over 0.15 eV/Å. A learned potential proposes how the ions follow a strain or a field, and directions in which it slides are pinned. That can leave one cell's modulus a fifth too high. The moduli are Voigt's averages, an upper bound. Neighbours are counted within 0.4 Å of the sum of their covalent radii but not across four-membered rings, and their means are over the atoms. The mean bond length averages each kind of bond's median. The formation energy is from the elements' crystals, in the same build and at the same cutoff but on their own k-meshes, with no correction. The electrons' responses are plain r²SCAN's. ε∞ and the Born charges are by perturbation theory, on a shifted 2×2×2 mesh. The spectrum is the DFT code's, of independent electrons on a 2×2×2 mesh, with the empty bands raised by HSE06's shift. Tauc's line is fitted where α is 100,000 to 400,000 per cm. The index is at 1550 nm, from that spectrum alone. The index leaves out the defects' absorption, below the Tauc gap or under 0.25 eV in r²SCAN. From that cut up to the foot of the range of Tauc's fit, or to 0.2 eV above the cut if that is higher, ε₂ is capped by a curve of Tauc's form, (1 − cut/E)², which is scaled to meet the spectrum there, so that ε₂ falls to zero with no step. That shape is a choice. The cut, and the share of ε₂ that the cap keeps, are the whole glass's. A nearly gapless cell's index can be a fifth from the others'. In plain r²SCAN this cell's gap is 0.86 eV at Γ, but 0.76 eV on the spectrum's mesh, so a gap at Γ overstates its band gap.", "check_against_measurements": "None of these values has been checked against measurements.", "atoms_in_the_cell": {"Ge": 8, "Se": 60, "Te": 32}, "density_g_per_cm3": 4.784, "youngs_modulus_gpa": null, "mean_coordination": 2.24, "mean_bond_length_angstrom": 2.509, "formation_energy_ev_per_atom": 0.024, "static_dielectric_constant": 15.201, "refractive_index": 3.162, "tauc_gap_ev": 1.093, "bulk_modulus_gpa": null, "shear_modulus_gpa": null, "electronic_dielectric_constant": 9.796, "hse06_gap_between_levels_at_gamma_ev": 1.256, "failures": [], "structure_relaxed_by_dft": {"cubic_cell_side_angstrom": 14.833, "positions_angstrom": {"Ge": [[3.583, 3.159, 4.475], [0.093, 2.679, 4.731], [10.323, 6.618, 2.902], [7.359, 3.586, 6.608], [10.444, 3.52, 4.785], [1.45, 3.852, 10.737], [7.562, 12.317, 9.021], [12.96, 4.218, 2.137]], "Se": [[2.58, 2.856, 2.306], [10.608, 12.975, 2.798], [3.155, 10.82, 5.302], [11.294, 0.725, 14.207], [4.656, 5.213, 4.377], [0.908, 5.587, 12.274], [11.195, 12.826, 6.072], [4.361, 8.632, 9.193], [4.136, 8.964, 2.945], [5.002, 1.269, 4.688], [14.809, 10.532, 8.762], [12.761, 12.649, 11.591], [5.941, 2.565, 1.197], [10.447, 9.068, 3.172], [11.227, 2.701, 2.703], [4.179, 12.931, 12.419], [14.302, 4.842, 3.991], [11.918, 6.135, 1.198], [14.597, 3.476, 9.03], [6.515, 5.833, 6.281], [12.361, 10.553, 8.892], [11.25, 11.107, 14.56], [9.737, 10.25, 12.933], [7.142, 12.73, 11.295], [12.719, 6.524, 7.866], [8.357, 14.334, 7.999], [1.036, 11.167, 2.312], [5.934, 13.744, 0.246], [8.076, 6.054, 2.513], [1.909, 3.041, 6.194], [6.117, 9.135, 4.223], [12.806, 11.478, 4.971], [0.244, 6.871, 7.979], [9.01, 3.889, 8.227], [0.567, 8.032, 1.198], [14.213, 3.218, 0.348], [3.235, 11.755, 10.518], [8.223, 2.747, 4.549], [13.216, 1.255, 5.603], [10.133, 6.818, 12.889], [8.123, 14.441, 14.763], [6.05, 8.213, 14.206], [3.247, 4.406, 9.257], [10.717, 5.89, 5.114], [8.611, 5.476, 11.638], [4.479, 4.418, 12.91], [1.663, 1.87, 12.07], [8.128, 9.253, 7.051], [2.947, 11.528, 0.911], [8.027, 2.912, 0.18], [0.897, 1.327, 2.918], [1.762, 9.024, 6.18], [7.994, 10.786, 1.336], [11.937, 9.346, 0.955], [14.238, 8.142, 13.954], [3.883, 13.045, 8.643], [11.636, 2.629, 6.686], [11.38, 7.964, 11.242], [3.448, 7.386, 11.059], [0.347, 8.485, 9.75]], "Te": [[6.998, 7.01, 10.375], [9.778, 12.596, 11.673], [12.829, 14.287, 2.543], [13.586, 1.287, 9.811], [12.09, 5.708, 10.144], [13.529, 4.533, 13.055], [3.088, 9.129, 12.906], [4.364, 2.216, 14.003], [2.252, 13.458, 14.031], [9.748, 0.48, 9.875], [0.501, 10.099, 12.686], [14.099, 12.982, 0.544], [3.636, 7.533, 6.966], [12.329, 13.04, 8.358], [8.497, 6.713, 7.976], [2.211, 6.131, 1.128], [7.035, 11.423, 3.581], [5.636, 11.48, 7.514], [10.689, 2.6, 12.627], [12.054, 9.107, 5.242], [7.897, 5.517, 0.037], [4.924, 7.072, 1.318], [5.454, 1.855, 7.129], [5.334, 0.992, 10.653], [1.15, 0.069, 10.34], [13.412, 14.579, 13.064], [5.476, 3.676, 10.374], [9.258, 10.363, 9.103], [6.007, 11.091, 14.571], [8.812, 14.689, 2.392], [1.547, 12.522, 4.426], [7.993, 1.741, 11.729]]}}, "notes_on_the_results": {"why_null": "Values of youngs_modulus_gpa, bulk_modulus_gpa and shear_modulus_gpa that aren't known to be sound are left out."}, "run_times": ["melt and quench on a learned NEP in LAMMPS, and an anneal on PET-MAD-S 1.6, of which only 4 hot melts are used here, 6 runs (100 atoms): 864 to 1,839 s each on 4 vCPUs (AMD EPYC).", "r²SCAN+rVV10 dynamics in the DFT code, for one of a quench's four stages, 16 runs (100 atoms): 171 to 221 s each on one H100.", "r²SCAN+rVV10 relaxation, 4 runs (100 atoms): 233 to 377 s each on 8 vCPUs (AMD EPYC, Intel Xeon).", "r²SCAN optical spectrum and HSE06 levels in the DFT code, 4 runs (100 atoms): 149 to 468 s each on 16 vCPUs (AMD EPYC, Intel Xeon).", "r²SCAN+rVV10 elastic constants in the DFT code, with the ions' moves proposed by the learned potential PET-MAD-S 1.6, 4 runs (100 atoms): 195 to 360 s each on 16 vCPUs (AMD EPYC).", "r²SCAN response to a field in the DFT code, 4 runs (100 atoms): 23 to 34 s each on one H100.", "r²SCAN+rVV10 force constants in the DFT code, along moves proposed by the learned potential PET-MAD-S 1.6, 4 runs (100 atoms): 165 to 496 s each on 16 vCPUs (AMD EPYC, Intel Xeon)."]}